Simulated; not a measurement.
{"formula": "C17H18Br2N2O", "space_group": "C2/c", "property": "Bader charges", "method": {"name": "r²SCAN+rVV10, with Bader's analysis of the density", "program": "our DFT code", "known_error": "In our tests on over 100 crystals, our DFT code's and VASP's mean charges of an element differed by 0.01 e in the median, and by about 0.3 e at most, in perchlorates, where our DFT code's match a calculation with all the electrons."}, "notes": ["Sites are numbered by element in the order of the structure's list, and are given only where an element's atoms differ by 0.05 e or more.", "A Bader charge is not an oxidation state: in a salt it's usually smaller, and in an alloy it also counts how the atoms share the space.", "Our own script averages the atoms' charges, and gives any maximum of the density on a bond between two like atoms of a non-metal or metalloid to those atoms.", "The remaining notes are on the crystal's structure and ground state.", "In a crystal of molecules, the gap in r²SCAN+rVV10 was typically 35 to 45% narrower than by G₀W₀ in our tests."], "structure": {"cell": {"a": 18.225, "b": 8.044, "c": 13.8, "beta": 129.15}, "sites": [["C", "4e", 0, 0.2302, 0.25], ["C", "8f", 0.0472, 0.3195, 0.2092], ["C", "8f", 0.0584, 0.231, 0.1318], ["C", "8f", 0.0813, 0.4825, 0.241], ["C", "8f", 0.0978, 0.3032, 0.0839], ["C", "8f", 0.1249, 0.4478, 0.6973], ["C", "8f", 0.1345, 0.467, 0.1165], ["C", "8f", 0.1828, 0.2777, 0.5758], ["C", "8f", 0.2507, 0.0381, 0.9219], ["H", "8f", 0.0309, 0.1054, 0.1053], ["H", "8f", 0.0771, 0.4459, 0.8038], ["H", "8f", 0.121, 0.2194, 0.5566], ["H", "8f", 0.1528, 0.3229, 0.7262], ["H", "8f", 0.1816, -0.01, 0.8408], ["H", "8f", 0.1871, 0.2372, 0.504], ["H", "8f", 0.2467, 0.2348, 0.6667], ["H", "8f", 0.2584, -0.0136, 0.5057], ["H", "8f", 0.2483, 0.3283, 0.088], ["O", "4e", 0, 0.0764, 0.25], ["N", "8f", 0.1732, 0.4572, 0.5684], ["Br", "8f", 0.0856, 0.1779, 0.9571]], "relaxed_in": "r²SCAN+rVV10", "starting_structure": "a measured one from the Crystallography Open Database"}, "values": {"mean_charges_e": {"C": 0.17, "H": 0.05, "O": -1.2, "N": -1.22, "Br": -0.06}, "charges_of_unlike_sites_e": {"C1": 0.97, "C2": -0.03, "C3": 0.0, "C4": -0.03, "C5": -0.12, "C6": -0.03, "C7": 0.5, "C8": 0.34, "C9": 0.32, "H1": 0.1, "H2": 0.08, "H3": 0.04, "H4": 0.05, "H5": 0.04, "H6": 0.03, "H7": 0.03, "H8": 0.03, "H9": 0.04}, "mean_basin_volumes_Å3": {"C": 9.6, "H": 6.3, "O": 17.1, "N": 11.2, "Br": 34.1}}, "ground_state": {"method": "r²SCAN+rVV10", "program": "our DFT code", "energy_above_hull_meV_per_atom": 261, "magnetic_order": "none"}, "notes_on_the_results": {"notes": ["The remaining notes are on the crystal's structure and ground state.", "Its volume ends 8% smaller than in the measured structure from which it began. The calculation leaves out thermal and zero-point expansion."]}, "run_times": {"this_property": ["Our DFT code, r²SCAN+rVV10 single point with Bader charges (80 atoms, 48 k-points): 48 s on 16 vCPUs (Intel Xeon)."]}}